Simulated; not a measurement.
{"formula": "Ca4PtAg", "space_group": "P4/mmm", "property": "relaxed structure and formation energy", "method": {"name": "r²SCAN", "program": "our DFT code", "known_error": "On alloys and other crystals with few anions or none in our tests, it missed measured formation enthalpies by 0.05 eV per atom and volumes by 1.5% on average. Its competing phases and elements may have used any of our builds. Put on one zero, their energies agreed within 0.13 meV per atom in nine of ten, but about one magnetic run in fifty ended in another state."}, "notes": ["A learned potential took the relaxation's first steps, and DFT finished it. No distortion of lower symmetry was looked for, except any that an order of spins or orbitals brings, so the crystal may be unstable against one.", "The values with spin–orbit coupling rest on a further run, with no atom moved. All the others leave it out. In our tests on six compounds, our DFT code and VASP differed by 0.01 eV per atom on average in the coupling's effect on the formation energy.", "The hull is built from a list of measured and predicted phases of these elements, in the same method. Most of those were relaxed by a learned potential and then loosely by DFT, which in a few left the potential's cell as it was.", "In our tests the cohesive energies of 22 transition metals missed by 0.4 eV per atom on average, and a compound carries its elements' errors in proportion.", "The states at the Fermi level are averaged over about 0.1 eV.", "The formation energy is relative to fcc Ca, fcc Pt and fcc Ag.", "Our list of phases has no other structure of this formula, so none was compared."], "structure": {"cell": {"a": 5.027, "c": 7.182}, "sites": [["Ca", "4i", 0, 0.5, 0.2368], ["Pt", "1a", 0, 0, 0], ["Ag", "1d", 0.5, 0.5, 0.5]], "relaxed_in": "r²SCAN", "before_relaxation": {"source": "a calculated one from the Alexandria database", "space_group": "P4/mmm", "cell": {"a": 5.045, "c": 7.239}, "sites": [["Ca", "4i", 0, 0.5, 0.2366], ["Pt", "1a", 0, 0, 0], ["Ag", "1d", 0.5, 0.5, 0.5]]}}, "values": {"formation_energy_eV_per_atom": -0.463, "energy_above_hull_meV_per_atom": 79, "cohesive_energy_eV_per_atom": 3.28, "band_gap_eV": 0.0, "states_at_fermi_level_per_eV_per_atom": 0.43, "unenhanced_sommerfeld_coefficient_mJ_per_K2_per_mol_of_atoms": 1.01, "density_g_per_cm3": 4.24, "volume_Å3_per_atom": 30.25, "magnetic_order": "none", "formation_energy_with_spin_orbit_eV_per_atom": -0.449, "band_gap_with_spin_orbit_eV": 0.0, "states_at_fermi_level_with_spin_orbit_per_eV_per_atom": 0.44, "dimensions_of_bonding": 3, "is_polar": false, "nearest_neighbours_Å": {"Ca–Pt": 3.04, "Ca–Ag": 3.14}, "neighbours": {"Ca": "2 Pt at 3.04 Å, 2 Ag at 3.14 Å and 6 Ca (1 at 3.40, 4 at 3.55 and 1 at 3.78 Å)", "Pt": "8 Ca at 3.04 Å [cube]", "Ag": "8 Ca at 3.14 Å [cube]"}, "lowest_mixture_of_other_formulas": [{"formula": "Ca7Pt3", "space_group": "Pnma", "share_of_atoms": 0.556, "formation_energy_eV_per_atom": -0.769, "structure_is_by_analogy": true}, {"formula": "Ca5Ag3", "space_group": "I4/mcm", "share_of_atoms": 0.444, "formation_energy_eV_per_atom": -0.257, "structure_is_from": "the Materials Project"}], "energy_above_that_mixture_meV_per_atom": 79}, "notes_on_the_results": {"notes": ["No lower state came from starting with parallel spins."]}, "run_times": {"relaxation_and_ground_state": ["The learned potential PET-MAD, first guess at the structure, which DFT may not use (6 atoms): 12 s on 4 vCPUs (Intel Xeon).", "Our DFT code, r²SCAN single point, 5 runs (6 atoms): from 5 s (245 k-points, light settings) to 13 s (490 k-points) on 4 vCPUs (AMD EPYC), summing to 40 s.", "Our DFT code, r²SCAN relaxation (6 atoms, 216 k-points, 4 steps): 10 s on 4 vCPUs (AMD EPYC).", "Our DFT code, r²SCAN relaxation (6 atoms, 490 k-points, 4 steps): 5 s on 16 vCPUs (AMD EPYC).", "Our DFT code, r²SCAN single point with band energies (6 atoms, 256 k-points, bands at 144 k-points): 18 s on 4 vCPUs (Intel Xeon).", "Our DFT code, r²SCAN single point with density of states (6 atoms, 108 k-points, 864-point k-mesh for the density of states): 13 s on 4 vCPUs (Intel Xeon).", "Our DFT code, r²SCAN+SOC single point with density of states (6 atoms, 108 k-points, 864-point k-mesh for the density of states): 18 s on 16 vCPUs (AMD EPYC).", "Together these used 12 vCPU-minutes."]}}